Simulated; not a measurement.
{"formula": "CdSnAs2", "space_group": "I-42d", "property": "sound speeds, the Debye temperature, and rough estimates of the thermal conductivity", "method": {"name": "Christoffel's equation for sound, starting from the crystal as relaxed in r²SCAN+D4", "program": "dft", "run_in": "r²SCAN+D4", "by_quantity": ["Debye temperature, longitudinal speed of sound, transverse speed of sound: r²SCAN+D4, from the elastic constants"], "in_general": "The elastic constants, from strained cells in the ground state's own method, give the speeds and the Debye temperature. Cahill's model gives the conductivity of a glass, and Slack's formula a rough one for the crystal, with no scattering calculated and the anharmonicity guessed from Poisson's ratio. In our test on 51 measured crystals, with r²SCAN's elastic constants, Slack's was typically off by a factor of 2.6, either way. The ground state's own program gives the stresses. Our own scripts fit the elastic constants to them, and apply the published formulas."}, "structure": {"cell": {"a": 6.12, "c": 11.978}, "sites": [["Cd", "4a", 0, 0, 0], ["Sn", "4b", 0, 0, 0.5], ["As", "8d", 0.2541, 0.25, 0.125]], "relaxed_in": "r²SCAN+D4", "starting_structure": "a calculated one from the Materials Project"}, "values": {"longitudinal_sound_speed_of_a_polycrystal_in_km/s": 4.02, "shear_sound_speed_of_a_polycrystal_in_km/s": 2.14, "Debye_mean_of_the_sound_speeds_in_km/s": 2.36, "highest_sound_speed_in_any_direction_in_km/s": 4.29, "lowest_sound_speed_in_any_direction_in_km/s": 1.68, "acoustic_impedance_of_a_polycrystal_in_MRayl": 22.7, "Debye_temperature_from_the_elastic_constants_in_K": 232, "least_lattice_thermal_conductivity_at_300_K_by_Cahill's_model_in_W/(m_K)": 0.48, "lattice_thermal_conductivity_at_300_K_by_Slack's_formula_in_W/(m_K)": null}, "notes_on_the_results": {"notes": ["Sound, from the elastic constants by the DFT code's r²SCAN+D4: in a polycrystal 4.02 km/s lengthwise and 2.14 in shear, from a bulk modulus of 57.0 GPa, a shear modulus of 25.7 GPa and a density of 5.64 g/cm³. Its acoustic impedance is 22.7 MRayl.", "The three waves' speeds in km/s are 3.75, 2.51 and 2.47 along a; 3.69, 2.51 and 2.51 along c. Over all directions they range from 1.68 to 4.29.", "Debye temperature: 232 K, from a mean speed of 2.36 km/s, which is over the single crystal's directions and weights the slowest waves most.", "Cahill's model gives 0.48 W/(m K) at 300 K for the conductivity that its lattice would have as a glass, which is roughly the least that it could have.", "In r²SCAN+D4 it is a metal, whose electrons carry and scatter heat, so Slack's estimate is left out.", "A scan of these strained cells with the program dftd4 found no sharp step in D4."]}, "run_times": {"this_calculation": ["r²SCAN+D4 relaxation in a fixed cell for the elastic constants, 5 runs (8 atoms, 11×11×11 k-mesh): from 57 s (3 steps) to 4.8 min (5 steps) on 16 vCPUs, summing to 13 min.", "dftd4, D4 dispersion coefficients under strain (8 atoms): 1 s on 4 vCPUs (Intel Xeon).", "Together these used 3.5 vCPU-hours."]}}